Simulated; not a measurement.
{"molecule": "ZnCpMe", "what": "The cross section and rate for the ionisation of (cyclopentadienyl)(methyl)zinc by electrons, with its polarisability, in the gas", "formula": "C6H8Zn", "ligands": {"Cp": "cyclopentadienyl", "Me": "methyl"}, "about": "Each species is calculated as one molecule in vacuum, in its lowest form found. Molecules are chosen to fill series, and some have never been made.", "series": ["The ions of MCpMe, in the gas", "The ions of ZnMeX, in the gas", "The ions of ZnCpX, in the gas", "The ions of ZnCp₂₋ₙMeₙ, in the gas"], "method": {"structure": "The lowest form found of the neutral, a singlet, from starts that the learned potential OrbMol-v2 proposed. It was relaxed in ωB97X-D3(BJ), in PySCF.", "cross_section": "The binary-encounter-Bethe (BEB) model of Kim and Rudd (Phys. Rev. A 50, 3954), a formula with no fitted constant, on the binding and kinetic energies of Hartree–Fock orbitals from PySCF 2.15.1. Those are in def2-TZVP. The level with the largest share (99%) of the orbital that ωB97X-D3(BJ)'s ion lacks is moved to ωB97M-V's vertical ionisation energy, as is any that lies above that, and the others keep Hartree–Fock's energies, which are often too deep. The rates depend strongly on those levels, so they're rougher than the peak. It's the total over all the ions that a collision gives, but leaves out excitation followed by autoionisation. Orbitals of like energies are listed together. Atoms beyond Ne have that basis uncontracted, and SBKJC core potentials, after Huo and Kim (Chem. Phys. Lett. 319, 576). Ionisation from those cores is left out.", "on_G₀W₀'s_levels": "The same sum, on ωB97X-D3(BJ)'s orbitals in that basis, with their binding energies from PySCF's G₀W₀ (density-fitted, by analytic continuation), and with no level moved. Each estimates a band of the photoelectron spectrum, without spin–orbit coupling, though beyond about 20 eV a real band often breaks up into satellites. Levels that DFT puts deeper than 40 eV only keep DFT's energies, and are marked so. A level's make-up is Löwdin's, in the free atoms' orbitals.", "dipole_and_polarisability": "ωB97M-V without its VV10 term, in PySCF, with all electrons in x2c-TZVPPall and diffuse functions. The polarisability is the electronic part alone, from the dipole in small static fields."}, "checks_against_measurements": ["On 13 measured peak cross sections of main-group molecules (etchants, CO2 and halides of Si, Ga, Ge and Sn), BEB on Hartree–Fock's levels is off by a mean of 1.54 Å² (20.6%), and it misses the limits that were set beforehand (20% in values, 50% in their differences, and 85% of those with the right sign). Its mean signed error is -9.8%, and its largest is 3.71 Å². Its differences between related molecules are 38% off, and 10 of the 11 that are clearly not zero have the right sign. On those 13, BEB on G₀W₀'s levels is off by 22.7%, and misses the limits too. On 7 more (alcohols, oxides of nitrogen and C2H2), which are too few to judge, the two are off by 12.5% and 20.6%, or 16.1% and 19.5% with a rough value for SiMe4.", "The rates, and the cross sections away from the peak, aren't checked.", "On 240 measured photoelectron bands up to 20 eV, of 50 small closed-shell molecules with no metal (matched in order), G₀W₀ is off by a mean of 0.24 eV (1.6%) and at most 1.0 eV, which passes the limit of 3% that was set beforehand. On 58 measured first bands of closed shells, many with heavy atoms, G₀W₀ is off by a mean of 0.15 eV (1.3%) and at most 0.5 eV, which passes the limit of 3% that was set beforehand. Radicals' aren't checked.", "On 16 measured polarisabilities (of hydrides, halides, three metallocenes and OsO4), ωB97M-V is off by a mean of 0.31 Å³ (3.6%), which passes the limit of 6% that was set beforehand, as do its trends. It had no case like this one, so this counts as unchecked."], "vertical_ionisation_energy_eV": {"ωB97M-V": 8.61, "PBE0-D3(BJ)": 8.55, "r²SCAN-D4": 8.47, "B2GP-PLYP-D3(BJ)": 8.64, "CCSD(T)": 8.67}, "Hartree–Fock_orbitals_[binding_eV,kinetic_eV,electrons]": [[8.7, 33.3, 4, "moved to the ionisation energy"], [10.3, 31.2, 2], [14.1, 28.3, 4], [14.4, 36.9, 4], [15.0, 36.5, 4], [15.2, 26.0, 2], [19.1, 53.5, 2], [20.1, 61.3, 4], [21.0, 249.9, 2], [21.2, 283.0, 8], [24.4, 45.1, 2], [26.3, 45.0, 4], [32.1, 38.0, 2], [105.7, 151.1, 6], [158.0, 79.1, 2], [305.6, 435.9, 12]], "BEB_cross_section_Å²": {"10 eV": 0.521, "12 eV": 1.47, "15 eV": 2.93, "20 eV": 6.25, "30 eV": 11.2, "50 eV": 15.3, "70 eV": 16.3, "100 eV": 16.0, "200 eV": 13.0, "500 eV": 7.93, "1000 eV": 4.93}, "its_peak": {"eV": 76, "Å²": 16.3}, "BEB_rate_coefficient_for_Maxwellian_electrons_m³_per_s": {"kT = 2 eV": {"value": 7.1e-16, "with_the_methods'_highest_and_lowest_ionisation_energies": [6.8e-16, 7.7e-16]}, "kT = 3 eV": {"value": 4.5e-15, "with_the_methods'_highest_and_lowest_ionisation_energies": [4.4e-15, 4.8e-15]}, "kT = 5 eV": {"value": 2.5e-14, "with_the_methods'_highest_and_lowest_ionisation_energies": [2.5e-14, 2.6e-14]}, "kT = 10 eV": {"value": 1.2e-13, "with_the_methods'_highest_and_lowest_ionisation_energies": [1.2e-13, 1.2e-13]}}, "on_G₀W₀'s_levels": {"G₀W₀_levels_[binding_eV,kinetic_eV,electrons,make-up]": [[8.7, 40.3, 4, "95% C 2p"], [10.0, 35.1, 2, "74% C 2p"], [13.2, 38.1, 8, "68% C 2p, 28% H 1s"], [13.8, 41.3, 6, "73% C 2p"], [16.1, 237.7, 2, "76% Zn 3d"], [16.4, 286.1, 8, "94% Zn 3d"], [17.7, 55.2, 2, "49% C 2p, 26% H 1s"], [18.0, 44.3, 4, "47% C 2p, 25% C 2s"], [21.5, 37.5, 2, "53% C 2s, 40% H 1s"], [22.5, 43.5, 4, "55% C 2s, 30% C 2p"], [27.0, 38.3, 2, "63% C 2s, 26% C 2p"], [90.1, 150.5, 6, "100% Zn 3p", "DFT's"], [137.4, 78.7, 2, "99% Zn 3s", "DFT's"], [279.6, 435.5, 12, "99% C 1s", "DFT's"]], "BEB_cross_section_Å²": {"10 eV": 0.422, "12 eV": 1.32, "15 eV": 3.11, "20 eV": 6.77, "30 eV": 12.2, "50 eV": 16.8, "70 eV": 17.9, "100 eV": 17.6, "200 eV": 14.4, "500 eV": 8.87, "1000 eV": 5.53}, "its_peak": {"eV": 77, "Å²": 18.0}, "BEB_rate_coefficient_for_Maxwellian_electrons_m³_per_s": {"kT = 2 eV": 6.7e-16, "kT = 3 eV": 4.5e-15, "kT = 5 eV": 2.6e-14, "kT = 10 eV": 1.3e-13}, "agreement": "Its first level, at 8.69 eV, is 1% above ωB97M-V's vertical ionisation energy without its spin–orbit shift. Its peak is 10% above that on Hartree–Fock's levels, and its rate at kT = 3 eV is within 1% of theirs."}, "in_ωB97M-V": {"dipole_moment_D": 0.23, "mean_polarisability_Å³": 13.6}, "atoms_in_ωB97X-D3(BJ)_Å": "Zn 0.000 0.000 0.000; C -0.109 0.190 2.263; C 0.809 -0.853 1.944; C 1.896 -0.278 1.223; C 1.649 1.120 1.098; C 0.411 1.409 1.740; H -1.038 0.076 2.822; H 0.705 -1.904 2.217; H 2.769 -0.811 0.848; H 2.302 1.844 0.608; H -0.051 2.393 1.829; C -0.941 -0.312 -1.675; H -2.027 -0.191 -1.542; H -0.610 0.398 -2.448; H -0.754 -1.332 -2.045", "run_times": ["ωB97X-D3(BJ) relaxations of a neutral species, with its vibrations, and its single points in four functionals and with spin–orbit coupling, and its ions at that structure, its Hartree–Fock orbitals and its dipole in small fields, in PySCF (15 atoms): 577 s on 8 vCPUs (AMD EPYC).", "ωB97X-D3(BJ) single points of a neutral and its cation, with the neutral's Hartree–Fock orbitals and G0W0 levels, in PySCF (15 atoms): 113 s on 8 vCPUs (AMD EPYC)."]}